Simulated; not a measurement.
{"material": "amorphous Ga₀.₆Sc₀.₄O₁.₅ on GaN", "family": "amorphous insulators on GaN and silicon carbide", "design": {"channel": "GaN", "host": "Ga", "guest": "Sc", "share": 0.4, "nitrogen": 0}, "what": "one periodic stack of amorphous Ga₀.₆Sc₀.₄O₁.₅ and GaN(0001), with two interfaces", "formula": "Ga150Sc20H18N120O84", "method": "Quenched from the melt with the learned potential PET-MAD, and partly relaxed in r²SCAN with the channel's inner planes held. The barriers use this stack's line-up, HSE06 edges for the channel, and dielectric-dependent PBE0 edges for the vibrating glass. The channel is two mirrored halves, whose backs are capped with hydrogen and face each other across a gap.", "check_against_measurements": {"summary": "Barriers for holes were compared with 18 photoemission values from three groups, mostly of simple oxides on GaN. A change of insulator within one group's values was 0.63 eV off, against 1.03 eV for predicting no change, but among the metal oxides alone it was hardly better than predicting no change. Barriers for electrons failed the same check (1.6 eV off, no better than no change), and oxynitrides, the interface's own dipole and the other properties are unchecked.", "properties": {"barrier for holes": {"bar": "missed, with an error in a change of 0.63 eV, where 0.5 was allowed and predicting no change gives 1.03", "least_change_taken_as_resolved": "0.65 eV"}}, "failed": {"barrier for electrons": "an error in a change of 1.63 eV, against a bar of 0.50 and 1.60 for predicting no change"}}, "known_limit": "Against 12 measured cases on GaN and SiC, ten of this method's conduction edges were within about 0.8 eV, as often high as low. MgO's was about 3 eV too low, and that of an oxide of Al and Ti 1.5 eV too high. So a change in the barrier for electrons between insulators was no better than predicting none.", "caveats": ["By our own rule, a cell is partly crystallised if its cations' strongest Bragg peak is over half a perfect crystal's. Glassy ones have 0.15 to 0.4 of it, and some lie between.", "The hybrid's gaps of these glasses can miss those of real films by about 2 eV either way. Silica's is 9.9 eV against a measured 8.9 (Afanas'ev and Stesmans, 2000), and MgO's barriers on GaN are 2.3 eV for holes and 0.1 for electrons, against a measured 1.2 and 2.8 (Supardan and colleagues, 2019)."], "against_photoemission": "This very pair wasn't compared. In the check's Ga₂O₃ on GaN, the insulator's conduction edge over the channel's valence edge is 0.38 eV below one group's measured value, and the barrier for holes is within 0.1 eV of one group's measured value. This design may miss by another amount.", "quench_ps": 14.4, "partly_crystallised": false, "strongest_bragg_peak_of_the_cations": 0.229, "barriers_ev": {"electrons": 0.643, "holes": 1.553}, "r2scan_gap_at_one_k_point_ev": 2.352, "largest_force_left_ev_angstrom": 0.158, "structure_from_learned_potential": {"lattice_angstrom": [[9.567, 5.524, 0.0], [-9.567, 5.524, 0.0], [0.0, 0.0, 46.102]], "sites_fractional": [["Ga", 0.9985, 0.4961, 0.609], ["Ga", 0.1676, 0.8331, 0.6075], ["Ga", 0.0059, 0.0003, 0.6084], ["Ga", 0.17, 0.3333, 0.6088], ["Ga", 0.333, 0.664, 0.6085], ["Ga", 0.3342, 0.1632, 0.609], ["Ga", 0.5015, 0.4972, 0.6076], ["Ga", 0.6688, 0.8306, 0.6102], ["Ga", 0.501, 0.9988, 0.6092], ["Ga", 0.6672, 0.3278, 0.6084], ["Ga", 0.8348, 0.6642, 0.6076], ["Ga", 0.8358, 0.1636, 0.6087], ["N", 0.1645, 0.6643, 0.5947], ["N", 0.3339, 0.9982, 0.5944], ["N", 0.17, 0.1669, 0.5947], ["N", 0.3363, 0.5002, 0.5943], ["N", 0.5018, 0.8319, 0.5957], ["N", 0.5006, 0.3281, 0.5945], ["N", 0.6682, 0.6648, 0.5948], ["N", 0.8371, 0.9979, 0.5949], ["N", 0.6686, 0.1627, 0.5948], ["N", 0.8325, 0.4953, 0.5943], ["N", 0.0007, 0.832, 0.5945], ["N", 0.002, 0.3318, 0.5951], ["Ga", 0.1662, 0.6662, 0.5524], ["Ga", 0.3337, 0.0001, 0.5522], ["Ga", 0.1673, 0.1669, 0.5524], ["Ga", 0.3337, 0.5002, 0.5522], ["Ga", 0.5006, 0.8333, 0.553], ["Ga", 0.5, 0.3323, 0.5523], ["Ga", 0.6668, 0.6669, 0.5525], ["Ga", 0.8336, 0.9996, 0.5527], ["Ga", 0.6669, 0.166, 0.5525], ["Ga", 0.8332, 0.4991, 0.5523], ["Ga", 0.0, 0.8333, 0.5521], ["Ga", 0.0003, 0.3332, 0.5526], ["N", 0.0, 0.5, 0.5384], ["N", 0.1667, 0.8333, 0.5384], ["N", 0.0, 0.0, 0.5384], ["N", 0.1667, 0.3333, 0.5384], ["N", 0.3333, 0.6667, 0.5384], ["N", 0.3333, 0.1667, 0.5384], ["N", 0.5, 0.5, 0.5384], ["N", 0.6667, 0.8333, 0.5384], ["N", 0.5, 0.0, 0.5384], ["N", 0.6667, 0.3333, 0.5384], ["N", 0.8333, 0.6667, 0.5384], ["N", 0.8333, 0.1667, 0.5384], ["Ga", 0.0, 0.5, 0.4959], ["Ga", 0.1667, 0.8333, 0.4959], ["Ga", 0.0, 0.0, 0.4959], ["Ga", 0.1667, 0.3333, 0.4959], ["Ga", 0.3333, 0.6667, 0.4959], ["Ga", 0.3333, 0.1667, 0.4959], ["Ga", 0.5, 0.5, 0.4959], ["Ga", 0.6667, 0.8333, 0.4959], ["Ga", 0.5, 0.0, 0.4959], ["Ga", 0.6667, 0.3333, 0.4959], ["Ga", 0.8333, 0.6667, 0.4959], ["Ga", 0.8333, 0.1667, 0.4959], ["N", 0.1667, 0.6667, 0.482], ["N", 0.3333, 1.0, 0.482], ["N", 0.1667, 0.1667, 0.482], ["N", 0.3333, 0.5, 0.482], ["N", 0.5, 0.8333, 0.482], ["N", 0.5, 0.3333, 0.482], ["N", 0.6667, 0.6667, 0.482], ["N", 0.8333, 1.0, 0.482], ["N", 0.6667, 0.1667, 0.482], ["N", 0.8333, 0.5, 0.482], ["N", 0.0, 0.8333, 0.482], ["N", 1.0, 0.3333, 0.482], ["Ga", 0.1667, 0.6667, 0.4396], ["Ga", 0.3333, 1.0, 0.4396], ["Ga", 0.1667, 0.1667, 0.4396], ["Ga", 0.3333, 0.5, 0.4396], ["Ga", 0.5, 0.8333, 0.4396], ["Ga", 0.5, 0.3333, 0.4396], ["Ga", 0.6667, 0.6667, 0.4396], ["Ga", 0.8333, 1.0, 0.4396], ["Ga", 0.6667, 0.1667, 0.4396], ["Ga", 0.8333, 0.5, 0.4396], ["Ga", 0.0, 0.8333, 0.4396], ["Ga", 1.0, 0.3333, 0.4396], ["N", 0.0, 0.5, 0.4257], ["N", 0.1667, 0.8333, 0.4257], ["N", 0.0, 0.0, 0.4257], ["N", 0.1667, 0.3333, 0.4257], ["N", 0.3333, 0.6667, 0.4257], ["N", 0.3333, 0.1667, 0.4257], ["N", 0.5, 0.5, 0.4257], ["N", 0.6667, 0.8333, 0.4257], ["N", 0.5, 0.0, 0.4257], ["N", 0.6667, 0.3333, 0.4257], ["N", 0.8333, 0.6667, 0.4257], ["N", 0.8333, 0.1667, 0.4257], ["Ga", 0.0, 0.5, 0.3833], ["Ga", 0.1667, 0.8333, 0.3833], ["Ga", 0.0, 0.0, 0.3833], ["Ga", 0.1667, 0.3333, 0.3833], ["Ga", 0.3333, 0.6667, 0.3833], ["Ga", 0.3333, 0.1667, 0.3833], ["Ga", 0.5, 0.5, 0.3833], ["Ga", 0.6667, 0.8333, 0.3833], ["Ga", 0.5, 0.0, 0.3833], ["Ga", 0.6667, 0.3333, 0.3833], ["Ga", 0.8333, 0.6667, 0.3833], ["Ga", 0.8333, 0.1667, 0.3833], ["N", 0.1667, 0.6667, 0.3694], ["N", 0.3333, 1.0, 0.3694], ["N", 0.1667, 0.1667, 0.3694], ["N", 0.3333, 0.5, 0.3694], ["N", 0.5, 0.8333, 0.3694], ["N", 0.5, 0.3333, 0.3694], ["N", 0.6667, 0.6667, 0.3694], ["N", 0.8333, 1.0, 0.3694], ["N", 0.6667, 0.1667, 0.3694], ["N", 0.8333, 0.5, 0.3694], ["N", 0.0, 0.8333, 0.3694], ["N", 1.0, 0.3333, 0.3694], ["H", 0.3333, 1.0, 0.3472], ["H", 0.1667, 0.1667, 0.3472], ["H", 0.3333, 0.5, 0.3472], ["H", 0.5, 0.8333, 0.3472], ["H", 0.6667, 0.6667, 0.3472], ["H", 0.6667, 0.1667, 0.3472], ["H", 0.8333, 0.5, 0.3472], ["H", 0.0, 0.8333, 0.3472], ["H", 1.0, 0.3333, 0.3472], ["Ga", 0.9997, 0.4973, 0.9997], ["Ga", 0.1663, 0.8336, 0.9999], ["Ga", 0.0022, 0.9981, 0.001], ["Ga", 0.1697, 0.3368, 0.9991], ["Ga", 0.339, 0.6682, 0.9973], ["Ga", 0.335, 0.1666, 0.0011], ["Ga", 0.501, 0.4983, 0.999], ["Ga", 0.6674, 0.8315, 0.0029], ["Ga", 0.4984, 0.9996, 0.9993], ["Ga", 0.6675, 0.329, 0.0018], ["Ga", 0.8306, 0.6621, 0.9993], ["Ga", 0.8358, 0.1647, 0.0008], ["N", 0.1695, 0.666, 0.0122], ["N", 0.3316, 0.9987, 0.0145], ["N", 0.1678, 0.1685, 0.0135], ["N", 0.3377, 0.5033, 0.0133], ["N", 0.4995, 0.8339, 0.0137], ["N", 0.5015, 0.3331, 0.0143], ["N", 0.6659, 0.6625, 0.0142], ["N", 0.8363, 0.9996, 0.0148], ["N", 0.6674, 0.162, 0.0141], ["N", 0.8344, 0.4976, 0.0143], ["N", 0.9976, 0.8288, 0.0139], ["N", 0.0021, 0.3325, 0.0138], ["Ga", 0.1676, 0.6666, 0.0554], ["Ga", 0.3332, 0.9998, 0.0564], ["Ga", 0.1669, 0.1674, 0.0561], ["Ga", 0.3344, 0.5011, 0.0557], ["Ga", 0.4989, 0.8331, 0.0561], ["Ga", 0.5002, 0.3338, 0.0564], ["Ga", 0.6666, 0.6652, 0.0563], ["Ga", 0.8342, 0.0004, 0.0568], ["Ga", 0.6666, 0.1656, 0.0564], ["Ga", 0.8339, 0.5, 0.0564], ["Ga", 0.9995, 0.8323, 0.0562], ["Ga", 0.0007, 0.3335, 0.0561], ["N", 0.0, 0.5, 0.0702], ["N", 0.1667, 0.8333, 0.0702], ["N", 0.0, 0.0, 0.0702], ["N", 0.1667, 0.3333, 0.0702], ["N", 0.3333, 0.6667, 0.0702], ["N", 0.3333, 0.1667, 0.0702], ["N", 0.5, 0.5, 0.0702], ["N", 0.6667, 0.8333, 0.0702], ["N", 0.5, 0.0, 0.0702], ["N", 0.6667, 0.3333, 0.0702], ["N", 0.8333, 0.6667, 0.0702], ["N", 0.8333, 0.1667, 0.0702], ["Ga", 0.0, 0.5, 0.1127], ["Ga", 0.1667, 0.8333, 0.1127], ["Ga", 0.0, 0.0, 0.1127], ["Ga", 0.1667, 0.3333, 0.1127], ["Ga", 0.3333, 0.6667, 0.1127], ["Ga", 0.3333, 0.1667, 0.1127], ["Ga", 0.5, 0.5, 0.1127], ["Ga", 0.6667, 0.8333, 0.1127], ["Ga", 0.5, 0.0, 0.1127], ["Ga", 0.6667, 0.3333, 0.1127], ["Ga", 0.8333, 0.6667, 0.1127], ["Ga", 0.8333, 0.1667, 0.1127], ["N", 0.1667, 0.6667, 0.1266], ["N", 0.3333, 1.0, 0.1266], ["N", 0.1667, 0.1667, 0.1266], ["N", 0.3333, 0.5, 0.1266], ["N", 0.5, 0.8333, 0.1266], ["N", 0.5, 0.3333, 0.1266], ["N", 0.6667, 0.6667, 0.1266], ["N", 0.8333, 1.0, 0.1266], ["N", 0.6667, 0.1667, 0.1266], ["N", 0.8333, 0.5, 0.1266], ["N", 0.0, 0.8333, 0.1266], ["N", 1.0, 0.3333, 0.1266], ["Ga", 0.1667, 0.6667, 0.169], ["Ga", 0.3333, 1.0, 0.169], ["Ga", 0.1667, 0.1667, 0.169], ["Ga", 0.3333, 0.5, 0.169], ["Ga", 0.5, 0.8333, 0.169], ["Ga", 0.5, 0.3333, 0.169], ["Ga", 0.6667, 0.6667, 0.169], ["Ga", 0.8333, 1.0, 0.169], ["Ga", 0.6667, 0.1667, 0.169], ["Ga", 0.8333, 0.5, 0.169], ["Ga", 0.0, 0.8333, 0.169], ["Ga", 1.0, 0.3333, 0.169], ["N", 0.0, 0.5, 0.1829], ["N", 0.1667, 0.8333, 0.1829], ["N", 0.0, 0.0, 0.1829], ["N", 0.1667, 0.3333, 0.1829], ["N", 0.3333, 0.6667, 0.1829], ["N", 0.3333, 0.1667, 0.1829], ["N", 0.5, 0.5, 0.1829], ["N", 0.6667, 0.8333, 0.1829], ["N", 0.5, 0.0, 0.1829], ["N", 0.6667, 0.3333, 0.1829], ["N", 0.8333, 0.6667, 0.1829], ["N", 0.8333, 0.1667, 0.1829], ["Ga", 0.0, 0.5, 0.2253], ["Ga", 0.1667, 0.8333, 0.2253], ["Ga", 0.0, 0.0, 0.2253], ["Ga", 0.1667, 0.3333, 0.2253], ["Ga", 0.3333, 0.6667, 0.2253], ["Ga", 0.3333, 0.1667, 0.2253], ["Ga", 0.5, 0.5, 0.2253], ["Ga", 0.6667, 0.8333, 0.2253], ["Ga", 0.5, 0.0, 0.2253], ["Ga", 0.6667, 0.3333, 0.2253], ["Ga", 0.8333, 0.6667, 0.2253], ["Ga", 0.8333, 0.1667, 0.2253], ["N", 0.1667, 0.6667, 0.2392], ["N", 0.3333, 1.0, 0.2392], ["N", 0.1667, 0.1667, 0.2392], ["N", 0.3333, 0.5, 0.2392], ["N", 0.5, 0.8333, 0.2392], ["N", 0.5, 0.3333, 0.2392], ["N", 0.6667, 0.6667, 0.2392], ["N", 0.8333, 1.0, 0.2392], ["N", 0.6667, 0.1667, 0.2392], ["N", 0.8333, 0.5, 0.2392], ["N", 0.0, 0.8333, 0.2392], ["N", 1.0, 0.3333, 0.2392], ["H", 0.3333, 1.0, 0.2614], ["H", 0.1667, 0.1667, 0.2614], ["H", 0.3333, 0.5, 0.2614], ["H", 0.5, 0.8333, 0.2614], ["H", 0.6667, 0.6667, 0.2614], ["H", 0.6667, 0.1667, 0.2614], ["H", 0.8333, 0.5, 0.2614], ["H", 0.0, 0.8333, 0.2614], ["H", 1.0, 0.3333, 0.2614], ["O", 0.5168, 0.3148, 0.6945], ["O", 0.1354, 0.6542, 0.6917], ["O", 0.2018, 0.3714, 0.9599], ["O", 0.6574, 0.1776, 0.9142], ["Ga", 0.8498, 0.2086, 0.8419], ["Ga", 0.0452, 0.4623, 0.8714], ["Ga", 0.4879, 0.1563, 0.9382], ["O", 0.8602, 0.6818, 0.7466], ["Sc", 0.3419, 0.6506, 0.8235], ["Sc", 0.3347, 0.8267, 0.6713], ["Ga", 0.8816, 0.7413, 0.7855], ["O", 0.8163, 0.4767, 0.7012], ["Ga", 0.4733, 0.589, 0.7245], ["Ga", 0.465, 0.1984, 0.7899], ["Ga", 0.6517, 0.7862, 0.78], ["O", 0.3563, 0.8386, 0.8399], ["O", 0.6768, 0.6434, 0.7959], ["Sc", 0.1047, 0.2214, 0.8866], ["O", 0.3029, 0.4456, 0.9101], ["O", 0.3302, 0.1318, 0.757], ["Ga", 0.3295, 0.9937, 0.7347], ["O", 0.6941, 0.8393, 0.6493], ["O", 0.0396, 0.2981, 0.8521], ["Ga", 0.7175, 0.1928, 0.7749], ["Ga", 0.5803, 0.0321, 0.8875], ["Sc", 0.641, 0.4226, 0.73], ["Sc", 0.3145, 0.8389, 0.9326], ["O", 0.2106, 0.8043, 0.7416], ["O", 0.5075, 0.484, 0.9581], ["O", 0.159, 0.6465, 0.9193], ["Sc", 0.1269, 0.7489, 0.8235], ["O", 0.5221, 0.1375, 0.8659], ["O", 0.1805, 0.1649, 0.9197], ["Ga", 0.1686, 0.524, 0.7715], ["O", 0.0231, 0.363, 0.9085], ["O", 0.6372, 0.3, 0.7641], ["Sc", 0.9846, 0.654, 0.9328], ["O", 0.3264, 0.0196, 0.9131], ["O", 0.3371, 0.1707, 0.9608], ["O", 0.3348, 0.4876, 0.6967], ["Sc", 0.3461, 0.34, 0.6713], ["Ga", 0.1584, 0.0022, 0.9372], ["O", 0.8298, 0.7447, 0.8633], ["O", 0.0791, 0.8579, 0.7911], ["Sc", 0.2561, 0.3226, 0.8232], ["Ga", 0.509, 0.1566, 0.6732], ["O", 0.6558, 0.148, 0.6958], ["Ga", 0.8402, 0.9931, 0.947], ["O", 0.0987, 0.2125, 0.7476], ["O", 0.4704, 1.0, 0.96], ["O", 0.5127, 0.3257, 0.9165], ["O", 0.5114, 0.4751, 0.6469], ["O", 0.2289, 0.4519, 0.7997], ["Ga", 0.1634, 0.0001, 0.6722], ["O", 0.1333, 0.9207, 0.8502], ["O", 0.9899, 0.4899, 0.6497], ["O", 0.7809, 0.1033, 0.751], ["O", 0.1582, 0.8386, 0.6488], ["O", 0.4845, 0.9751, 0.7469], ["Sc", 0.8332, 0.3082, 0.6764], ["Sc", 0.0163, 0.6372, 0.7286], ["Ga", 0.3363, 0.3294, 0.9375], ["O", 0.684, 0.8392, 0.9635], ["Sc", 0.175, 0.4935, 0.6743], ["O", 0.2046, 0.6677, 0.7979], ["O", 0.574, 0.1132, 0.8023], ["O", 0.3597, 0.6854, 0.9563], ["O", 0.858, 0.9901, 0.7029], ["O", 0.0185, 0.6139, 0.861], ["O", 0.9959, 0.8103, 0.6954], ["O", 0.91, 0.6284, 0.8116], ["O", 0.1975, 0.3543, 0.6482], ["Ga", 0.8265, 0.7698, 0.7139], ["O", 0.992, 0.4822, 0.9595], ["O", 0.6565, 0.6083, 0.7048], ["Ga", 0.5713, 0.5021, 0.8211], ["O", 0.668, 0.3147, 0.6492], ["O", 0.4365, 0.5289, 0.84], ["O", 0.3075, 0.6631, 0.6479], ["O", 0.5653, 0.6871, 0.8913], ["O", 0.7428, 0.9348, 0.9129], ["Ga", 0.3931, 0.5515, 0.8783], ["Sc", 0.8451, 0.3123, 0.9346], ["Sc", 0.5481, 0.7635, 0.93], ["O", 0.4733, 0.8678, 0.9063], ["Sc", 0.7396, 0.8664, 0.8736], ["O", 0.098, 0.1422, 0.8064], ["O", 0.004, 0.3151, 0.6952], ["O", 0.6852, 0.0184, 0.8544], ["Sc", 0.6429, 0.9866, 0.7187], ["O", 0.0324, 0.8428, 0.9133], ["O", 0.8054, 0.4754, 0.9144], ["Ga", 0.1506, 0.0146, 0.8117], ["O", 0.017, 0.0087, 0.6496], ["O", 0.4508, 0.4202, 0.7418], ["O", 0.8468, 0.9012, 0.7826], ["Sc", 0.3238, 0.0874, 0.8652], ["O", 0.2634, 0.2321, 0.8622], ["O", 0.3354, 0.0852, 0.819], ["Ga", 0.176, 0.4953, 0.9346], ["O", 0.244, 0.5659, 0.8629], ["Ga", 0.2829, 0.2542, 0.7381], ["Ga", 0.0072, 0.6716, 0.6664], ["Sc", 0.6596, 0.3317, 0.8827], ["O", 0.4547, 0.8169, 0.7023], ["O", 0.3251, 0.1545, 0.6499], ["O", 0.9971, 0.9922, 0.9606], ["Sc", 0.9423, 0.1102, 0.7781], ["O", 0.8163, 0.6272, 0.9597], ["O", 0.5425, 0.812, 0.8065], ["O", 0.8467, 0.1571, 0.96], ["O", 0.8452, 0.6437, 0.6475], ["O", 0.6172, 0.7718, 0.7406], ["Ga", 0.8484, 0.5939, 0.8489], ["O", 0.1546, 0.8402, 0.9595], ["O", 0.8541, 0.204, 0.8025], ["Sc", 0.6763, 0.4956, 0.669], ["O", 0.4759, 0.0014, 0.6488], ["O", 0.6615, 0.4599, 0.8501], ["O", 0.4394, 0.3433, 0.8034], ["Ga", 0.3663, 0.781, 0.7384], ["O", 0.8294, 0.3353, 0.8639], ["O", 0.6617, 0.3114, 0.9616], ["O", 0.3244, 0.0063, 0.6946], ["O", 0.3401, 0.6145, 0.7502], ["O", 0.8418, 0.1546, 0.649], ["O", 0.1913, 0.1676, 0.7001], ["Ga", 0.6615, 0.4657, 0.9424], ["Ga", 0.8459, 0.9946, 0.6614], ["Ga", 0.5233, 0.9579, 0.8238], ["O", 0.9527, 0.0226, 0.8758], ["Ga", 0.0233, 0.1734, 0.7098], ["Ga", 0.9992, 0.8833, 0.8774], ["O", 0.0195, 0.4921, 0.751]]}, "structure_after_r2scan": {"lattice_angstrom": [[9.567, 5.524, 0.0], [-9.567, 5.524, 0.0], [0.0, 0.0, 46.102]], "sites_fractional": [["Ga", 0.997, 0.4966, 0.609], ["Ga", 0.1668, 0.834, 0.6073], ["Ga", 0.0046, 0.0015, 0.6083], ["Ga", 0.1687, 0.3345, 0.6088], ["Ga", 0.3313, 0.6651, 0.6088], ["Ga", 0.3329, 0.1642, 0.6092], ["Ga", 0.5002, 0.498, 0.6076], ["Ga", 0.6679, 0.8315, 0.61], ["Ga", 0.4995, 0.0, 0.6094], ["Ga", 0.6661, 0.3294, 0.6087], ["Ga", 0.8338, 0.665, 0.6074], ["Ga", 0.8341, 0.1644, 0.6088], ["N", 0.1632, 0.6649, 0.5947], ["N", 0.333, 0.9994, 0.5944], ["N", 0.1693, 0.1681, 0.5948], ["N", 0.3352, 0.5015, 0.5944], ["N", 0.5007, 0.833, 0.5959], ["N", 0.4995, 0.3289, 0.5946], ["N", 0.6672, 0.6656, 0.5947], ["N", 0.8362, 0.9992, 0.5949], ["N", 0.6672, 0.1638, 0.595], ["N", 0.8315, 0.4961, 0.5943], ["N", 0.9997, 0.8334, 0.5944], ["N", 0.0006, 0.3323, 0.5951], ["Ga", 0.166, 0.6662, 0.5524], ["Ga", 0.3336, 0.0004, 0.5523], ["Ga", 0.1673, 0.1672, 0.5525], ["Ga", 0.3336, 0.5005, 0.5523], ["Ga", 0.5003, 0.8335, 0.5531], ["Ga", 0.4999, 0.3324, 0.5524], ["Ga", 0.6667, 0.667, 0.5524], ["Ga", 0.8337, 0.9999, 0.5526], ["Ga", 0.6667, 0.1662, 0.5526], ["Ga", 0.8331, 0.4991, 0.5522], ["Ga", 0.9999, 0.8336, 0.5521], ["Ga", 0.0001, 0.3333, 0.5527], ["N", 0.0, 0.5, 0.5384], ["N", 0.1667, 0.8333, 0.5384], ["N", 0.0, 0.0, 0.5384], ["N", 0.1667, 0.3333, 0.5384], ["N", 0.3333, 0.6667, 0.5384], ["N", 0.3333, 0.1667, 0.5384], ["N", 0.5, 0.5, 0.5384], ["N", 0.6667, 0.8333, 0.5384], ["N", 0.5, 0.0, 0.5384], ["N", 0.6667, 0.3333, 0.5384], ["N", 0.8333, 0.6667, 0.5384], ["N", 0.8333, 0.1667, 0.5384], ["Ga", 0.0, 0.5, 0.4959], ["Ga", 0.1667, 0.8333, 0.4959], ["Ga", 0.0, 0.0, 0.4959], ["Ga", 0.1667, 0.3333, 0.4959], ["Ga", 0.3333, 0.6667, 0.4959], ["Ga", 0.3333, 0.1667, 0.4959], ["Ga", 0.5, 0.5, 0.4959], ["Ga", 0.6667, 0.8333, 0.4959], ["Ga", 0.5, 0.0, 0.4959], ["Ga", 0.6667, 0.3333, 0.4959], ["Ga", 0.8333, 0.6667, 0.4959], ["Ga", 0.8333, 0.1667, 0.4959], ["N", 0.1667, 0.6667, 0.482], ["N", 0.3333, 1.0, 0.482], ["N", 0.1667, 0.1667, 0.482], ["N", 0.3333, 0.5, 0.482], ["N", 0.5, 0.8333, 0.482], ["N", 0.5, 0.3333, 0.482], ["N", 0.6667, 0.6667, 0.482], ["N", 0.8333, 1.0, 0.482], ["N", 0.6667, 0.1667, 0.482], ["N", 0.8333, 0.5, 0.482], ["N", 0.0, 0.8333, 0.482], ["N", 1.0, 0.3333, 0.482], ["Ga", 0.1667, 0.6667, 0.4396], ["Ga", 0.3333, 1.0, 0.4396], ["Ga", 0.1667, 0.1667, 0.4396], ["Ga", 0.3333, 0.5, 0.4396], ["Ga", 0.5, 0.8333, 0.4396], ["Ga", 0.5, 0.3333, 0.4396], ["Ga", 0.6667, 0.6667, 0.4396], ["Ga", 0.8333, 1.0, 0.4396], ["Ga", 0.6667, 0.1667, 0.4396], ["Ga", 0.8333, 0.5, 0.4396], ["Ga", 0.0, 0.8333, 0.4396], ["Ga", 1.0, 0.3333, 0.4396], ["N", 0.0, 0.5, 0.4257], ["N", 0.1667, 0.8333, 0.4257], ["N", 0.0, 0.0, 0.4257], ["N", 0.1667, 0.3333, 0.4257], ["N", 0.3333, 0.6667, 0.4257], ["N", 0.3333, 0.1667, 0.4257], ["N", 0.5, 0.5, 0.4257], ["N", 0.6667, 0.8333, 0.4257], ["N", 0.5, 0.0, 0.4257], ["N", 0.6667, 0.3333, 0.4257], ["N", 0.8333, 0.6667, 0.4257], ["N", 0.8333, 0.1667, 0.4257], ["Ga", 0.0, 0.5, 0.3833], ["Ga", 0.1667, 0.8333, 0.3833], ["Ga", 0.0, 0.0, 0.3833], ["Ga", 0.1667, 0.3333, 0.3833], ["Ga", 0.3333, 0.6667, 0.3833], ["Ga", 0.3333, 0.1667, 0.3833], ["Ga", 0.5, 0.5, 0.3833], ["Ga", 0.6667, 0.8333, 0.3833], ["Ga", 0.5, 0.0, 0.3833], ["Ga", 0.6667, 0.3333, 0.3833], ["Ga", 0.8333, 0.6667, 0.3833], ["Ga", 0.8333, 0.1667, 0.3833], ["N", 0.1667, 0.6667, 0.3694], ["N", 0.3333, 1.0, 0.3694], ["N", 0.1667, 0.1667, 0.3694], ["N", 0.3333, 0.5, 0.3694], ["N", 0.5, 0.8333, 0.3694], ["N", 0.5, 0.3333, 0.3694], ["N", 0.6667, 0.6667, 0.3694], ["N", 0.8333, 1.0, 0.3694], ["N", 0.6667, 0.1667, 0.3694], ["N", 0.8333, 0.5, 0.3694], ["N", 0.0, 0.8333, 0.3694], ["N", 1.0, 0.3333, 0.3694], ["H", 0.3333, 1.0, 0.3472], ["H", 0.1667, 0.1667, 0.3472], ["H", 0.3333, 0.5, 0.3472], ["H", 0.5, 0.8333, 0.3472], ["H", 0.6667, 0.6667, 0.3472], ["H", 0.6667, 0.1667, 0.3472], ["H", 0.8333, 0.5, 0.3472], ["H", 0.0, 0.8333, 0.3472], ["H", 1.0, 0.3333, 0.3472], ["Ga", 0.9984, 0.5001, 0.9997], ["Ga", 0.1654, 0.8365, 0.9999], ["Ga", 0.0008, 0.0011, 0.0008], ["Ga", 0.1689, 0.3395, 0.9989], ["Ga", 0.338, 0.671, 0.9972], ["Ga", 0.3336, 0.169, 0.0011], ["Ga", 0.4999, 0.5007, 0.9992], ["Ga", 0.6663, 0.8338, 0.0025], ["Ga", 0.4973, 0.0022, 0.9991], ["Ga", 0.6663, 0.3318, 0.0019], ["Ga", 0.8299, 0.6648, 0.9996], ["Ga", 0.835, 0.168, 0.0006], ["N", 0.1688, 0.6686, 0.0121], ["N", 0.331, 0.0014, 0.0144], ["N", 0.1667, 0.171, 0.0135], ["N", 0.3366, 0.5057, 0.0133], ["N", 0.4988, 0.8364, 0.0135], ["N", 0.5003, 0.3352, 0.0144], ["N", 0.6652, 0.6654, 0.0141], ["N", 0.8352, 0.0022, 0.0146], ["N", 0.6666, 0.1647, 0.014], ["N", 0.8333, 0.5001, 0.0144], ["N", 0.9969, 0.832, 0.0138], ["N", 0.0015, 0.3353, 0.0137], ["Ga", 0.1675, 0.667, 0.0553], ["Ga", 0.3331, 0.0001, 0.0564], ["Ga", 0.1667, 0.1678, 0.056], ["Ga", 0.3341, 0.5014, 0.0557], ["Ga", 0.4987, 0.8335, 0.0559], ["Ga", 0.4999, 0.334, 0.0565], ["Ga", 0.6664, 0.6657, 0.0563], ["Ga", 0.834, 0.0007, 0.0567], ["Ga", 0.6664, 0.1658, 0.0563], ["Ga", 0.8338, 0.5003, 0.0564], ["Ga", 0.9994, 0.8328, 0.0562], ["Ga", 0.0006, 0.3338, 0.0561], ["N", 0.0, 0.5, 0.0702], ["N", 0.1667, 0.8333, 0.0702], ["N", 0.0, 0.0, 0.0702], ["N", 0.1667, 0.3333, 0.0702], ["N", 0.3333, 0.6667, 0.0702], ["N", 0.3333, 0.1667, 0.0702], ["N", 0.5, 0.5, 0.0702], ["N", 0.6667, 0.8333, 0.0702], ["N", 0.5, 0.0, 0.0702], ["N", 0.6667, 0.3333, 0.0702], ["N", 0.8333, 0.6667, 0.0702], ["N", 0.8333, 0.1667, 0.0702], ["Ga", 0.0, 0.5, 0.1127], ["Ga", 0.1667, 0.8333, 0.1127], ["Ga", 0.0, 0.0, 0.1127], ["Ga", 0.1667, 0.3333, 0.1127], ["Ga", 0.3333, 0.6667, 0.1127], ["Ga", 0.3333, 0.1667, 0.1127], ["Ga", 0.5, 0.5, 0.1127], ["Ga", 0.6667, 0.8333, 0.1127], ["Ga", 0.5, 0.0, 0.1127], ["Ga", 0.6667, 0.3333, 0.1127], ["Ga", 0.8333, 0.6667, 0.1127], ["Ga", 0.8333, 0.1667, 0.1127], ["N", 0.1667, 0.6667, 0.1266], ["N", 0.3333, 1.0, 0.1266], ["N", 0.1667, 0.1667, 0.1266], ["N", 0.3333, 0.5, 0.1266], ["N", 0.5, 0.8333, 0.1266], ["N", 0.5, 0.3333, 0.1266], ["N", 0.6667, 0.6667, 0.1266], ["N", 0.8333, 1.0, 0.1266], ["N", 0.6667, 0.1667, 0.1266], ["N", 0.8333, 0.5, 0.1266], ["N", 0.0, 0.8333, 0.1266], ["N", 1.0, 0.3333, 0.1266], ["Ga", 0.1667, 0.6667, 0.169], ["Ga", 0.3333, 1.0, 0.169], ["Ga", 0.1667, 0.1667, 0.169], ["Ga", 0.3333, 0.5, 0.169], ["Ga", 0.5, 0.8333, 0.169], ["Ga", 0.5, 0.3333, 0.169], ["Ga", 0.6667, 0.6667, 0.169], ["Ga", 0.8333, 1.0, 0.169], ["Ga", 0.6667, 0.1667, 0.169], ["Ga", 0.8333, 0.5, 0.169], ["Ga", 0.0, 0.8333, 0.169], ["Ga", 1.0, 0.3333, 0.169], ["N", 0.0, 0.5, 0.1829], ["N", 0.1667, 0.8333, 0.1829], ["N", 0.0, 0.0, 0.1829], ["N", 0.1667, 0.3333, 0.1829], ["N", 0.3333, 0.6667, 0.1829], ["N", 0.3333, 0.1667, 0.1829], ["N", 0.5, 0.5, 0.1829], ["N", 0.6667, 0.8333, 0.1829], ["N", 0.5, 0.0, 0.1829], ["N", 0.6667, 0.3333, 0.1829], ["N", 0.8333, 0.6667, 0.1829], ["N", 0.8333, 0.1667, 0.1829], ["Ga", 0.0, 0.5, 0.2253], ["Ga", 0.1667, 0.8333, 0.2253], ["Ga", 0.0, 0.0, 0.2253], ["Ga", 0.1667, 0.3333, 0.2253], ["Ga", 0.3333, 0.6667, 0.2253], ["Ga", 0.3333, 0.1667, 0.2253], ["Ga", 0.5, 0.5, 0.2253], ["Ga", 0.6667, 0.8333, 0.2253], ["Ga", 0.5, 0.0, 0.2253], ["Ga", 0.6667, 0.3333, 0.2253], ["Ga", 0.8333, 0.6667, 0.2253], ["Ga", 0.8333, 0.1667, 0.2253], ["N", 0.1667, 0.6667, 0.2392], ["N", 0.3333, 1.0, 0.2392], ["N", 0.1667, 0.1667, 0.2392], ["N", 0.3333, 0.5, 0.2392], ["N", 0.5, 0.8333, 0.2392], ["N", 0.5, 0.3333, 0.2392], ["N", 0.6667, 0.6667, 0.2392], ["N", 0.8333, 1.0, 0.2392], ["N", 0.6667, 0.1667, 0.2392], ["N", 0.8333, 0.5, 0.2392], ["N", 0.0, 0.8333, 0.2392], ["N", 1.0, 0.3333, 0.2392], ["H", 0.3333, 1.0, 0.2614], ["H", 0.1667, 0.1667, 0.2614], ["H", 0.3333, 0.5, 0.2614], ["H", 0.5, 0.8333, 0.2614], ["H", 0.6667, 0.6667, 0.2614], ["H", 0.6667, 0.1667, 0.2614], ["H", 0.8333, 0.5, 0.2614], ["H", 0.0, 0.8333, 0.2614], ["H", 1.0, 0.3333, 0.2614], ["O", 0.5134, 0.3196, 0.6942], ["O", 0.1289, 0.655, 0.6919], ["O", 0.199, 0.376, 0.9596], ["O", 0.6545, 0.1862, 0.9143], ["Ga", 0.8452, 0.2205, 0.8421], ["Ga", 0.0444, 0.4729, 0.8714], ["Ga", 0.4865, 0.1633, 0.9385], ["O", 0.8701, 0.7029, 0.746], ["Sc", 0.3389, 0.6567, 0.8227], ["Sc", 0.3299, 0.8293, 0.6715], ["Ga", 0.8855, 0.7559, 0.7852], ["O", 0.8122, 0.4807, 0.7017], ["Ga", 0.468, 0.5956, 0.7248], ["Ga", 0.4636, 0.2085, 0.79], ["Ga", 0.6516, 0.7968, 0.7798], ["O", 0.3501, 0.8459, 0.8384], ["O", 0.6787, 0.6544, 0.7946], ["Sc", 0.1017, 0.2345, 0.8864], ["O", 0.3062, 0.4604, 0.9105], ["O", 0.3281, 0.1391, 0.757], ["Ga", 0.322, 0.9966, 0.7353], ["O", 0.6941, 0.8406, 0.6491], ["O", 0.0327, 0.3075, 0.8523], ["Ga", 0.7127, 0.1983, 0.7749], ["Ga", 0.5766, 0.0421, 0.8876], ["Sc", 0.6343, 0.4254, 0.7298], ["Sc", 0.3106, 0.8471, 0.9324], ["O", 0.2033, 0.8067, 0.7415], ["O", 0.5052, 0.488, 0.9585], ["O", 0.1556, 0.6541, 0.9194], ["Sc", 0.1294, 0.7608, 0.824], ["O", 0.5177, 0.1479, 0.8663], ["O", 0.1815, 0.174, 0.9185], ["Ga", 0.1614, 0.5259, 0.7719], ["O", 0.0233, 0.3733, 0.9086], ["O", 0.6332, 0.305, 0.7635], ["Sc", 0.9821, 0.662, 0.9329], ["O", 0.324, 0.028, 0.9134], ["O", 0.3323, 0.1742, 0.9607], ["O", 0.3323, 0.4929, 0.6963], ["Sc", 0.342, 0.3427, 0.6713], ["Ga", 0.1571, 0.0121, 0.9373], ["O", 0.8299, 0.7577, 0.8629], ["O", 0.0835, 0.8717, 0.7918], ["Sc", 0.2648, 0.3316, 0.8222], ["Ga", 0.502, 0.1591, 0.6731], ["O", 0.6487, 0.1496, 0.6958], ["Ga", 0.8375, 0.0002, 0.9468], ["O", 0.0951, 0.2185, 0.7478], ["O", 0.4684, 0.0049, 0.9599], ["O", 0.5089, 0.3325, 0.9166], ["O", 0.508, 0.4769, 0.6469], ["O", 0.229, 0.4586, 0.7997], ["Ga", 0.1562, 0.9984, 0.6728], ["O", 0.1344, 0.9358, 0.8512], ["O", 0.9856, 0.4905, 0.6497], ["O", 0.7759, 0.1083, 0.7512], ["O", 0.1563, 0.8398, 0.6484], ["O", 0.4769, 0.9782, 0.7473], ["Sc", 0.8262, 0.3088, 0.6768], ["Sc", 0.0094, 0.6362, 0.729], ["Ga", 0.3353, 0.3379, 0.937], ["O", 0.6813, 0.8451, 0.963], ["Sc", 0.1698, 0.4949, 0.6745], ["O", 0.1952, 0.6688, 0.7981], ["O", 0.5673, 0.1182, 0.802], ["O", 0.3557, 0.6893, 0.9559], ["O", 0.8566, 0.9883, 0.7033], ["O", 0.0182, 0.6241, 0.861], ["O", 0.9965, 0.8201, 0.6936], ["O", 0.9101, 0.6419, 0.8117], ["O", 0.1933, 0.3564, 0.6482], ["Ga", 0.8299, 0.7825, 0.7133], ["O", 0.9887, 0.4888, 0.9595], ["O", 0.6584, 0.6173, 0.7051], ["Ga", 0.576, 0.517, 0.8207], ["O", 0.6652, 0.318, 0.6494], ["O", 0.4394, 0.5412, 0.8394], ["O", 0.3026, 0.6656, 0.648], ["O", 0.5642, 0.6994, 0.8905], ["O", 0.7394, 0.9456, 0.9127], ["Ga", 0.3927, 0.5596, 0.8776], ["Sc", 0.8442, 0.3204, 0.9346], ["Sc", 0.5454, 0.7735, 0.9293], ["O", 0.4689, 0.8765, 0.9058], ["Sc", 0.7382, 0.8777, 0.8733], ["O", 0.0957, 0.153, 0.8071], ["O", 0.9978, 0.315, 0.6952], ["O", 0.6798, 0.0268, 0.8543], ["Sc", 0.6345, 0.9889, 0.7197], ["O", 0.0306, 0.8514, 0.9135], ["O", 0.8024, 0.4836, 0.9147], ["Ga", 0.1481, 0.0256, 0.8129], ["O", 0.0154, 0.013, 0.6494], ["O", 0.4467, 0.426, 0.741], ["O", 0.8467, 0.9133, 0.7824], ["Sc", 0.3213, 0.1049, 0.8667], ["O", 0.2648, 0.2527, 0.8625], ["O", 0.3342, 0.1088, 0.8203], ["Ga", 0.1786, 0.5058, 0.9347], ["O", 0.2423, 0.5716, 0.8622], ["Ga", 0.2788, 0.2595, 0.7382], ["Ga", 0.0048, 0.6745, 0.6662], ["Sc", 0.6574, 0.3429, 0.8828], ["O", 0.4477, 0.8201, 0.7028], ["O", 0.3227, 0.1565, 0.6501], ["O", 0.996, 0.001, 0.9602], ["Sc", 0.9408, 0.1223, 0.7789], ["O", 0.8144, 0.633, 0.96], ["O", 0.5407, 0.8206, 0.8063], ["O", 0.844, 0.1639, 0.9598], ["O", 0.8424, 0.6439, 0.6472], ["O", 0.6087, 0.7799, 0.7408], ["Ga", 0.8495, 0.6067, 0.8489], ["O", 0.152, 0.8462, 0.9597], ["O", 0.8491, 0.2142, 0.8028], ["Sc", 0.6735, 0.5018, 0.6694], ["O", 0.4716, 0.003, 0.6489], ["O", 0.6626, 0.4725, 0.8501], ["O", 0.4471, 0.3604, 0.8018], ["Ga", 0.3592, 0.7842, 0.7391], ["O", 0.8248, 0.3451, 0.8645], ["O", 0.6583, 0.317, 0.9616], ["O", 0.3186, 0.0086, 0.6949], ["O", 0.3309, 0.6159, 0.7498], ["O", 0.8363, 0.1544, 0.6491], ["O", 0.1875, 0.1723, 0.7003], ["Ga", 0.6593, 0.4722, 0.9426], ["Ga", 0.844, 0.9965, 0.6615], ["Ga", 0.5211, 0.9648, 0.8238], ["O", 0.9512, 0.0341, 0.876], ["Ga", 0.0192, 0.1755, 0.7103], ["Ga", 0.9978, 0.895, 0.8778], ["O", 0.0111, 0.4904, 0.7515]]}, "definitions": "The barrier for holes is the channel's valence edge less the insulator's, and that for electrons is the insulator's conduction edge less the channel's. By our own rule, the glass's valence edge passes over one filled level for every 20 anions, which in oxides usually puts it 0.2 to 0.7 eV under the highest, and with nitrogen can put it further. Its conduction edge passes over up to as many empty levels that are spread over fewer than ten atoms.", "run_times": ["r²SCAN and HSE06 on the channel's crystal (4 atoms): 11 s on 16 vCPUs (Intel Xeon).", "melt, quench and vibrations of the glass with PET-MAD, 6 runs (120 atoms): 2,672 to 3,173 s each on 4 vCPUs (AMD EPYC).", "r²SCAN relaxation of the glass in the DFT code, 6 runs (120 atoms): 121 to 399 s each on 16 vCPUs (AMD EPYC, Intel Xeon).", "levels of the glass in the DFT code, once with HSE06 and twice with dielectric-dependent PBE0, 6 runs (120 atoms): 369 to 924 s each on 16 vCPUs (AMD EPYC, Intel Xeon).", "melt and quench of the insulator on the channel with PET-MAD, 10 runs (302 atoms): 1,100 to 2,052 s each on 16 vCPUs (AMD EPYC, Intel Xeon).", "r²SCAN relaxation of the stack in the DFT code, 10 runs (392 atoms): 289 to 1,591 s each on 16 vCPUs (AMD EPYC, Intel Xeon)."]}